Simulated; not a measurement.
{"formula": "VNiAs2", "space_group": "Pnma", "property": "orbital make-up of the electronic states", "method": {"name": "r²SCAN, with Löwdin's projections of the states", "program": "our DFT code", "known_error": "In our tests on 61 crystals, our DFT code and VASP agreed within 0.05 eV on a centre and 1 point on a share nine times in ten, but another choice of orbitals often changes a share by 10 to 60% of itself, and typically moves a centre by 0.1 eV, or by 0.3 for an early metal's d and 0.7 for a metal's p."}, "notes": ["Our DFT code projects the states on free atoms' orbitals, made orthogonal by Löwdin's method, and our own script averages over energy, so counts and shares are approximate.", "A shell's centre is the mean energy of the middle 80% of its filled states, over all its element's atoms, and its marks are the means around their 10% and 90% points. Its count includes its share of the bonds, so a formally empty shell has one too.", "Energies are from the Fermi level, and states are counted down to −12 eV, or −17 for V 3d, As 4s and As 4p. A shell may have gaps between its marks, so its centre is a mean and needn't be a level. Weight in a distant band can pull a mark far out, and the centre too.", "Densities of states are of both spins, and are converged to about 5%, except beside narrow peaks and in dips. Those at the Fermi level are averaged over about 0.1 eV, so beside a steep edge they take in its tail.", "The rest of the states lies in shells that aren't named, such as most elements' outer s, or in no orbital, as between the atoms. Most metals' empty p shells aren't projected on, so their neighbours' counts and shares take in part of that weight."], "values": {"filled_shells": {"V 3d": {"electrons_per_atom": 4.1, "centre_eV": -2.27, "lower_mark_eV": -6.0, "upper_mark_eV": -0.5}, "Ni 3d": {"electrons_per_atom": 8.9, "centre_eV": -2.56, "lower_mark_eV": -4.4, "upper_mark_eV": -1.2}, "As 4s": {"electrons_per_atom": 1.6, "centre_eV": -12.08, "lower_mark_eV": -13.9, "upper_mark_eV": -7.6}, "As 4p": {"electrons_per_atom": 3.6, "centre_eV": -4.54, "lower_mark_eV": -7.6, "upper_mark_eV": -1.7}}, "states_at_the_fermi_level_per_eV_per_atom": 0.41, "mean_states_per_eV_per_atom_in_ranges_from_the_fermi_level": {"−1.5 to 0 eV": 0.6, "−0.3 to 0 eV": 0.38, "0 to 0.3 eV": 0.44, "0 to 1.5 eV": 0.76}, "shares_at_the_fermi_level_percent": {"V 3d": 49, "Ni 3d": 24, "As 4p": 20, "As 4s": 3, "the rest": 3}, "states_at_the_fermi_level_per_eV_per_atom_of_its_element": {"V 3d": 0.81, "Ni 3d": 0.4, "As 4s": 0.023, "As 4p": 0.17}}, "structure": {"cell": {"a": 5.485, "b": 3.377, "c": 12.166}, "sites": [["V", "4c", 0.0043, 0.25, 0.1707], ["Ni", "4c", 0.0103, 0.25, 0.4115], ["As", "4c", 0.1623, 0.25, 0.6974], ["As", "4c", 0.1898, 0.25, 0.9609]], "relaxed_in": "r²SCAN", "starting_structure": "a calculated one from the Alexandria database"}, "ground_state": {"method": "r²SCAN", "program": "our DFT code", "energy_above_hull_meV_per_atom": 68, "magnetic_order": "none"}, "notes_on_the_results": {"notes": ["Within 1.5 eV of the Fermi level the density of states, per eV and atom and averaged over about 0.1 eV, is highest (1.40) at +0.95 eV. Within 1.5 eV of the Fermi level it is lowest (0.34) at −0.35 eV."]}, "run_times": {"this_property": ["Our DFT code, r²SCAN single point with density of states (16 atoms, 231 k-points, 1,368-point k-mesh for the density of states): 1.7 min on 16 vCPUs (Intel Xeon)."]}}